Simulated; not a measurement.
{"formula": "Zn2TeSe", "space_group": "I-42d", "property": "point defect", "of": {"defect": "Ni on Zn's site"}, "method": {"name": "r²SCAN+rVV10 supercell at one k-point, searched from several starting structures in PBEsol, corrected for its size, and set against HSE06's band edges", "program": "VASP 6.6.1, with our DFT code for the band edges and the permittivity, and pydefect 0.10.1 for the correction", "known_error": "Twenty-nine levels of Ti to Cu, nearly all in tetrahedral semiconductors, were 0.2 eV from measured ones on average, but both in gaps of over 3.5 eV were 0.8 too high; formation energies were 0.5 eV off for Schottky and Frenkel pairs, nearly all in halides, and a like calculation of neutral oxygen vacancies was 0.8 eV off."}, "notes": ["Charges from +2 to −2 were calculated, in a supercell of 48 atoms whose images lie 11.0 Å apart. There, at one mean-value k-point, away from Γ, VASP relaxed 21 defect structures with PBEsol, and then, with r²SCAN+rVV10, the best at each charge that the defect held. A relaxation stops, often at its first step in the second functional, once it is predicted to gain under 4 meV more in the first or 8 meV in the second, and that gain is counted. One that runs out of steps may have up to 50 meV left. The size correction (after Kumagai and Oba) uses a static permittivity of 10.0.", "Where Ni has a partly filled d or f shell, its levels are less sure, since r²SCAN misplaces such a shell.", "The remaining notes are on the crystal's structure and ground state.", "The gap in r²SCAN+rVV10 is typically 20 to 30% too narrow, by our tests.", "With spin–orbit coupling a gap in r²SCAN+rVV10 is usually too narrow, so it needn't be nearer the real one than the gap without."], "caution": "Some of these results are doubtful; see the notes after them.", "values": {"host_band_gap_eV": 2.28, "stable_charges": [1, 0, -1], "transition_levels": [{"charges": "+1/0", "above_valence_band_eV": 0.13, "below_conduction_band_eV": 2.15}, {"charges": "0/-1", "above_valence_band_eV": 1.42, "below_conduction_band_eV": 0.86}], "formation_energy_with_fermi_level_at_valence_band_top_eV": {"+1": 0.55, "0": 0.68, "-1": 2.1, "-2": 4.66}, "formation_energy_with_fermi_level_in_mid_gap_eV": 0.68, "growth_for_these_energies": {"favours_the_defect": "most", "chemical_potentials_from_elements_at_0_K_eV": {"Ni": -0.01, "Zn": -0.66}, "in_equilibrium_with": ["the phases into which the crystal would decompose, in its place", "solid ZnTe from the Materials Project", "solid NiTe (structure by analogy)"]}, "unpaired_electrons": {"+1": 3, "0": 2, "-1": 1}, "capture_of_a_carrier": {"charge_before": -1, "captures": "hole", "zero_phonon_line_eV": 1.42, "relaxation_energy_eV": 0.16, "mean_phonon_energy_meV": 20, "huang_rhys_factor": 8.2, "classical_barrier_to_nonradiative_capture_eV": 2.44, "emission_peak_if_radiative_eV": 1.26, "emission_width_at_300_K_eV": 0.22}}, "structure": {"cell": {"a": 5.861, "c": 11.712}, "sites": [["Zn", "8d", 0.274, 0.25, 0.125], ["Te", "4a", 0, 0, 0], ["Se", "4b", 0, 0, 0.5]], "relaxed_in": "r²SCAN+rVV10", "starting_structure": "a calculated one from the Alexandria database"}, "ground_state": {"method": "r²SCAN+rVV10", "program": "our DFT code", "energy_above_hull_meV_per_atom": 14, "magnetic_order": "none"}, "notes_on_the_results": {"notes": ["Aligned by the mean electrostatic potential, HSE06's valence-band top lies 0.28 eV below r²SCAN+rVV10's, and its conduction-band bottom 0.24 eV above r²SCAN+rVV10's, whose gap is 1.77 eV with the supercell's settings. These values leave out spin–orbit coupling, which narrows the ground state's gap by 0.19 eV. Unless it is said below, a deep level stays put while those edges move, so its depth changes by that edge's shift.", "At a charge of 0, with two unpaired electrons and 77% of the atoms' spin on one Ni, it has 2 Se at 2.39 Å and 2 Te at 2.59 Å, where Zn had 2 Se at 2.46 Å and 2 Te at 2.62 Å. At a charge of −1, with one unpaired electron and 89% of the atoms' spin on one Ni, it has 2 Se at 2.38 Å and 2 Te at 2.54 to 2.57 Å, where Zn had 2 Se at 2.46 Å and 2 Te at 2.62 Å. At a charge of +1, with three unpaired electrons and 56% of the atoms' spin on one Ni, it has 2 Se at 2.37 Å and 2 Te at 2.55 Å, where Zn had 2 Se at 2.46 Å and 2 Te at 2.62 Å.", "These energies put the crystal 14 meV per atom above its competing phases of other formulas, which is within the functional's error, so it is taken as level with them, which narrows the chemical potentials' range or fixes them.", "At a charge of −1 the defect can capture a hole from the valence-band top, which frees 1.42 eV. The atoms then move, by 2.1 amu^½ Å in mass-weighted distance, and give 0.16 eV to phonons, so the emission peaks at 1.26 eV. Of that relaxation, 0.07 eV is the correction for the cell's size, mostly for the ions' polarisation beyond it. The motion and its forces are only those within the cell. By the forces that set off that motion, the phonons' mean energy is 20 meV, and so the Huang–Rhys factor is 8.2. That makes the band 0.13 eV wide at half its height in the cold, and 0.22 eV at 300 K. The two states' parabolas cross 2.4 eV up, which is the classical barrier to capture without light. Any error in HSE06's gap passes into these energies. Stiff modes rule the phonons' mean energy, so the Huang–Rhys factor is a lower bound. This isn't the light of a transition within Ni's own d or f shells, which wasn't calculated. In our tests in GaN, this method's emission peaks were 0.15 to 0.9 eV too low.", "With the Fermi level less than 0.19 eV below the conduction-band bottom its energy is below zero, so it would form until it had pushed the Fermi level back.", "The level (+1/0) lies inside r²SCAN's own valence band, and would leave the gap if it moved with that edge to HSE06's. An electron that might trap itself beside it wasn't sought. Only the nearest neighbours are listed, so longer bonds may be left out.", "The remaining notes are on the crystal's structure and ground state.", "An estimate puts this formula's other structure higher. It rests on a stored DFT result in our DFT code's r²SCAN, shifted by a fit to the scale of our DFT code's r²SCAN+rVV10. Only the shift depends on a structure that a learned potential relaxed."]}, "run_times": {"this_property": ["Our DFT code, r²SCAN single point, 2 runs (8 atoms): 8 s (75 k-points) and 12 s (200 k-points) on 4 vCPUs (AMD EPYC).", "Our DFT code, r²SCAN single point with band energies, 3 runs (8 atoms): from 9 s (75 k-points, bands at 13 k-points) to 35 s (75 k-points, bands at 49 k-points) on 4 vCPUs, summing to 61 s.", "Our DFT code, HSE06 single point with band energies (8 atoms, 75 k-points, bands at 1 k-point): 37 s on 16 vCPUs (AMD EPYC).", "Our DFT code, r²SCAN DFPT Γ-point phonons, permittivity and Born charges with their ground state (8 atoms, 75 k-points, 7×7×7 k-mesh for the density and further k-points of its own for the field's response): 44 s on 16 vCPUs (AMD EPYC).", "pydefect, finite-size charge corrections, 22 runs: 2 to 3 s each on 4 vCPUs, summing to 46 s.", "Its runs, timed or not, include those on the perfect crystal, and any on an element, but not those behind its hull of competing phases."]}}